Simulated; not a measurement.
{"step": "Si–H + H on an anion → bare Si + H₂, in a cell of charge +1", "site": "a dangling bond on Si, backed by three Si", "place": "0.9 Å into the Si from interface 1, the upper (001) face of Si under Al₂O₃", "stack": "Al₂O₃ on Si(001)", "series": ["H that takes the H off one passivated site (at H108, a dangling bond on Si, backed by three Si) in a stack of Al₂O₃ on Si(001), by that H", "the step X–H + H on an anion → bare X + H₂, in a cell of charge +1 (X is the site's own atom), at the dangling bonds in a stack of Al₂O₃ on Si(001)"], "model": "The clean cell has 255 atoms and is 10.9 × 10.9 Å in the plane. It repeats 17 Å of Si and 15 Å of amorphous Al₂O₃, with no vacuum. The cell is a periodic stack of 17 Å of Si(001), at its own r²SCAN lattice in the plane, and 15 Å of amorphous Al₂O₃, of about 3.2 g/cm³. The channel's two faces have 24 Si–O and 4 Si–H bonds, and 2 Si–Si between their own atoms. The film has just enough oxygen to close every shell. The learned potentials NEP89 and PET-MAD melted the film and cooled it over about 110 ps, with restraints that kept the faces' chosen bonds, the layers and a small dipole, and kept it from crystallising. It was chosen from several such quenches for a clean gap and a weak field in the channel, in r²SCAN. r²SCAN made and undid 12 defects in it, to let it settle, and relaxed its atoms and its period. A real interface has many local structures, and this is only one model. The disorder of so small a cell leaves a built-in field of about 0.7 V/nm in the film, in HSE06, which shifts its levels with depth.", "method": "Plane-wave PAW DFT in our DFT code, with waves that fade out about a cutoff of 510 eV and end at 561, the one k-point (¼, ¼, ¼) and 0.01 eV of Gaussian smearing. A model of springs sketched routes for this step, with its possible partners and the sides from which they meet. A learned potential followed those, and proposed 4 routes. The meta-GGA r²SCAN took a single point at each one's top, and relaxed the ends of each, with all atoms free in a fixed lattice. It ran a climbing-image nudged elastic band of five inner images on 1 of them. The screened hybrid HSE06 then relaxed that route's ends and band again. The values in the double range-separated hybrid HISS are single points on HSE06's structures. A charge's periodic images are removed by this study's own solution of Komsa and Pasquarello's model for layered dielectrics. A band edge is the bulk's in the same functional, lined up by the potential in its layer. Every functional's start, top and end were solved with a search for lower electronic states. This is one step at one site of one model, and another mechanism can be lower. The energies have no vibrations, tunnelling or temperature.", "known_errors": "Against 10 measured activation energies of H₂'s reaction with dangling bonds and of the H's loss, with zero-point terms, HSE06 was 0.35 eV off on average (16% of their size). That missed our marks, but beat predicting no change between like cases. The others' mean misses were: HISS 0.36 eV (17%), r²SCAN 0.39 eV (18%). At the Si and Ge of a channel, its barriers counted from H₂ in the gas were on average 0.33 eV too low (21%), and its energies to free an H atom 0.48 eV too high (18%). Some of the measured barriers count from H₂ dissolved in the oxide, which could move that first error by 0.1 eV (6%) either way. Those are all in Si, SiGe, SiC or SiO₂, and no other material's, passivant's or step's energy was checked. This stack's HSE06 barrier for holes from Si into amorphous Al₂O₃, as a mean over its interfaces, is 0.44 eV (14%) under the median of 4 laboratories' measurements, which span 0.8 eV. This stack's HSE06 barrier for electrons from the valence edge of Si into amorphous Al₂O₃, as a mean over its interfaces, is 0.74 eV (22%) under the median of 2 laboratories' measurements. In 162 cases drawn at random, a wider search from another seed found a top over 0.1 eV lower in r²SCAN for 11, by up to 1.05 eV (65% of its barrier). In 124 cases, VASP's r²SCAN barrier on the same structures differed by 0.01 eV on average (0.9%). A site alone was relaxed once from the clean stack's structure, with no search for lower forms. ", "notes": ["In HSE06 the end reacted as it relaxed, so it was relaxed again with Si97–H256 and O216–H257 held apart, at about a learned potential's distance. It is no minimum, and energies that count from it depend on that distance.", "In HSE06 the program warned that the band's barrier is doubtful.", "In HSE06 no point of the path is higher than its end, which stands for the top.", "In r²SCAN the end lies under 0.03 eV below the top, and so is hardly a minimum."], "conventions": "The reaction energy is the end's less the start's. Each is this route's own local minimum, with the reactants or the products side by side, and their lowest form can lie well under it. Atoms keep their numbers in the clean stack, but for added ones and the site's own H, which follow those, and z runs across the layers. Each near atom is given in one periodic image, so a bond may cross the cell's edge. An IAO charge is an atom's charge in our DFT code's intrinsic atomic orbitals. This thin cell's gap is wider than the bulk's, so it can hold a carrier on atoms that it would leave in a thick layer.", "bonds_in_HSE06": {"broken": ["Si97–H256", "O216–H257"], "formed": ["H256–H257"]}, "barrier_eV": {"HSE06": 2.04, "HISS": 2.19, "r²SCAN": 1.81}, "reverse_barrier_eV": {"HSE06": 0.0, "HISS": 0.0, "r²SCAN": 0.01}, "reaction_energy_eV": {"HSE06": 2.04, "HISS": 2.19, "r²SCAN": 1.8}, "eV over the neutral dangling bond alone, H₂ in the gas and a hole at the valence edge of Si": {"start": {"HSE06": -1.75, "HISS": -2.06, "r²SCAN": -1.31}, "top": {"HSE06": 0.29, "HISS": 0.13, "r²SCAN": 0.5}, "end": {"HSE06": 0.29, "HISS": 0.13, "r²SCAN": 0.48}}, "agreement_of_the_functionals": {"spread_of_the_barrier": "0.38 eV, or 19% of HSE06's barrier", "all_give_the_reaction_energy_one_sign": true}, "paths": {"HSE06": {"distance_along_it_angstrom": [0.0, 0.95, 1.72, 2.57, 3.32, 4.17, 5.17], "uncorrected_energy_eV": [0.0, 0.12, 0.27, 0.88, 1.97, 2.07, 2.08], "lengths_angstrom": {"Si97–H256": [1.5, 1.51, 1.5, 1.55, 2.02, 2.61, 3.14], "O216–H257": [0.99, 0.96, 0.97, 1.05, 1.84, 2.08, 2.1], "H256–H257": [2.59, 1.96, 1.58, 1.22, 0.79, 0.75, 0.75]}}, "r²SCAN": {"distance_along_it_angstrom": [0.0, 0.83, 1.74, 2.58, 3.47, 4.31, 5.19], "uncorrected_energy_eV": [0.0, 0.1, 0.29, 1.13, 1.85, 1.86, 1.85], "lengths_angstrom": {"Si97–H256": [1.5, 1.5, 1.5, 1.62, 2.29, 2.73, 3.14], "O216–H257": [0.99, 0.97, 0.98, 1.2, 1.99, 2.1, 2.1], "H256–H257": [2.6, 2.05, 1.55, 1.09, 0.76, 0.75, 0.75]}}}, "hydrogen's_vibrations_in_r²SCAN": {"moving_atoms_with_all_others_held": ["H256", "H257"], "harmonic_modes_per_cm": {"start": [681, 746, 763, 1210, 2126, 3066], "top": ["55i", 383, 414, 516, 616, 4244], "end": [193, 352, 428, 484, 593, 4276]}, "zero_point_energy_to_add_eV": {"barrier": {"H": -0.15, "D": -0.106}, "reverse_barrier": {"H": -0.009, "D": -0.007}, "reaction_energy": {"H": -0.14, "D": -0.099}}}, "rates": {"about": "Estimates as (kT/h) exp(−barrier/kT), with any zero-point term above, and with no entropy or tunnelling. They are for atoms that already lie as at that end, so the supply of a reactant isn't in them. A barrier under 0.15 eV has none, nor has a path with no top between its ends, or an end that is held or that lies over a dip. The isotope ratio is from the harmonic partition functions of the modes above. An error of 0.1 eV is a factor of 18 at 125 °C, and of 6 at 400 °C.", "forward at 125 °C": {"log10_per_second": {"r²SCAN": -8.1}, "rate_over_that_with_D_for_every_moving_H": 2.7}, "forward at 400 °C": {"log10_per_second": {"r²SCAN": 0.7}, "rate_over_that_with_D_for_every_moving_H": 1.7}}, "electrons_in_HSE06": {"gap of Si, eV": 1.13, "start": {"iao_charges": {"H256": -0.09, "H257": 0.38, "Si97": 0.08, "O216": -0.79}}, "top": {"iao_charges": {"H256": -0.03, "H257": 0.03, "Si97": 0.2, "O216": -0.93}, "localised orbitals over the valence edge of Si": [{"eV": 0.41, "spin": "both", "filling": 0.0, "largest_shares": {"Si97": 0.32, "Si78": 0.06, "Si81": 0.06}}]}, "end": {"iao_charges": {"H256": -0.03, "H257": 0.03, "Si97": 0.2, "O216": -0.93}, "localised orbitals over the valence edge of Si": [{"eV": 0.41, "spin": "both", "filling": 0.0, "largest_shares": {"Si97": 0.32, "Si78": 0.06, "Si81": 0.06}}]}}, "ends_in_HSE06": {"start": [{"atom": "H256", "bonds_angstrom": {"Si97": 1.5}}, {"atom": "H257", "bonds_angstrom": {"O216": 0.988}}, {"atom": "Si97", "bonds_angstrom": {"H256": 1.5, "Si94": 2.311, "Si91": 2.32, "Si98": 2.379}, "bond_angles_degrees": [99.9, 105.4, 106.8, 108.3, 112.5, 121.6]}, {"atom": "O216", "bonds_angstrom": {"H257": 0.988, "Al127": 1.827, "Al214": 1.902}, "bond_angles_degrees": [110.5, 110.5, 136.2]}], "end": [{"atom": "H256", "bonds_angstrom": {"H257": 0.749}}, {"atom": "H257", "bonds_angstrom": {"H256": 0.749}}, {"atom": "Si97", "bonds_angstrom": {"Si94": 2.261, "Si91": 2.296, "Si98": 2.374}, "bond_angles_degrees": [112.9, 114.7, 129.7]}, {"atom": "O216", "bonds_angstrom": {"Al127": 1.702, "Al214": 1.801}, "bond_angles_degrees": [134.6]}]}, "near_atoms_in_HSE06_angstrom": {"start": {"H257": [1.96, 0.22, 0.9], "H256": [0.15, 1.9, 0.13], "O216": [1.35, 0.63, 1.57], "O115": [-2.41, -0.63, 0.71], "Al214": [0.73, -0.7, 2.78], "Si91": [1.37, 0.29, -2.36], "O105": [1.48, -2.37, -0.54], "Si97": [0.44, 2.14, -1.32], "Si100": [2.57, -1.25, -1.09], "O139": [-0.78, 0.24, 3.11], "Al127": [1.51, 2.44, 1.56], "Si104": [-2.96, -1.27, -0.66], "Si96": [-1.36, -2.43, -2.02], "O111": [3.26, -0.56, 0.23], "O245": [-2.2, 2.09, 1.95], "O248": [2.13, -1.91, 2.33], "Si94": [-1.46, 3.17, -2.16], "O205": [0.23, 3.56, 2.0], "Al137": [3.68, -1.21, 1.8], "O109": [2.09, 3.89, 0.54], "Al169": [-1.16, 3.1, 2.97], "Si98": [2.11, 3.83, -1.14], "O155": [1.29, -0.18, 4.44], "O230": [2.78, 2.47, 2.8], "Si82": [2.8, 1.63, -3.63], "O235": [4.21, -0.03, 3.01], "Si81": [-0.12, 4.46, -3.63]}, "top, those over 0.1 Å from the start": {"H257": [0.0, 0.0, 0.0], "H256": [-0.52, -0.37, -0.4], "O216": [1.27, 0.73, 1.51], "O115": [-2.59, -0.66, 0.76], "Al214": [0.74, -0.56, 2.65], "Si97": [0.51, 2.28, -1.73], "Si104": [-3.06, -1.3, -0.63], "O111": [3.49, -0.62, 0.12], "Si94": [-1.55, 3.14, -2.09], "Si81": [-0.04, 4.37, -3.55]}, "end, those over 0.1 Å from the start": {"H257": [0.0, 0.0, 0.0], "H256": [-0.52, -0.37, -0.4], "O216": [1.27, 0.73, 1.51], "O115": [-2.59, -0.66, 0.76], "Al214": [0.74, -0.56, 2.65], "Si97": [0.51, 2.28, -1.73], "Si104": [-3.06, -1.3, -0.63], "O111": [3.49, -0.62, 0.12], "Si94": [-1.55, 3.14, -2.09], "Si81": [-0.04, 4.37, -3.55]}}, "other_routes_in_r²SCAN": ["Its end relaxed to quite another structure."], "run_times": ["r²SCAN relaxation in our DFT code (255 atoms): 63 s on 16 vCPUs (AMD EPYC).", "r²SCAN single point with a search for lower states in our DFT code, 5 runs (254 to 256 atoms): 123 to 488 s each on 16 vCPUs (AMD EPYC, Intel Xeon, Intel Xeon 6975P-C).", "sketches of the reaction's routes from a model of springs: 3 s on 2 vCPUs (Intel Xeon).", "searches for saddles and their ends with a learned potential, and not DFT (256 atoms): 93 s on one shared H100.", "r²SCAN single point in our DFT code, 4 runs (256 atoms): 29 to 37 s each on 16 vCPUs (AMD EPYC).", "r²SCAN relaxation of a reaction's end in our DFT code, 9 runs (254 to 256 atoms): 58 to 265 s each on 16 vCPUs (AMD EPYC, Intel Xeon).", "r²SCAN elastic band in our DFT code (256 atoms): 1,289 s on 16 vCPUs (AMD EPYC).", "HSE06 relaxation in our DFT code (255 atoms): 289 s on 16 vCPUs (AMD EPYC).", "HSE06 single point with a search for lower states in our DFT code (255 atoms): 433 s on 32 vCPUs (AMD EPYC).", "HSE06 relaxation of a reaction's end in our DFT code, 3 runs (256 atoms): 502 to 1,516 s each on 16 vCPUs (Intel Xeon, Intel Xeon Platinum 8488C).", "HSE06 elastic band in our DFT code (256 atoms): 2,622 s on 32 vCPUs (AMD EPYC 9755).", "HSE06 single point with a search for lower states in our DFT code, 2 runs (256 atoms): 32 s each on one H100.", "HSE06 relaxation of a reaction's end in our DFT code (254 atoms): 20 s on one H200.", "HSE06 single point with a search for lower states in our DFT code (254 atoms): 28 s on one H200.", "HISS single point with a search for lower states in our DFT code, 2 runs (256 atoms): 48 s each on one H100.", "HISS single point with a search for lower states in our DFT code (255 atoms): 512 s on 32 vCPUs (AMD EPYC).", "HISS single point with a search for lower states in our DFT code (254 atoms): 44 s on one H200.", "r²SCAN displacements of hydrogen in our DFT code, 3 runs (256 atoms): 225 to 466 s each on 16 vCPUs (AMD EPYC, Intel Xeon 6975P-C)."]}